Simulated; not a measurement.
{"material": "amorphous SiO₂/largely crystalline HfO₂ with an oxide layer of 75% Al and 25% Y", "family": "dipole layers between amorphous silica and largely crystalline hafnia", "design": {"dopant": "Al", "codopant": "Y", "share": 25}, "added_cations_1e14_per_cm2": {"Al": 5.44, "Y": 1.81}, "method": "Learned potentials made this structure. NEP89 quenched the two films, and PET-MAD relaxed them, and then, with every mass set to 25 u, melted the middle of the stack at 5000 K, held it at 3200 K for 4.5 ps, cooled it to 1400 K in 9 ps and then to 100 K, and relaxed it. r²SCAN at 500 eV (PAW, Γ point, dipole correction) then relaxed it for up to 12 steps, towards 0.12 eV/Å. Atoms tagged 0 stayed where the potentials put them, and those tagged 2 moved as one body. The undoped stacks' and crystalline oxides' values were calculated beforehand in the DFT code, with the same PAW files. A threshold shift is the vacuum step of a blank, which is the same stack with a layer of HfO₂, less this stack's.", "check_against_measurements": "This method missed its check: for six elements, differences between mean shifts were 0.32 V off, where 0.25 was allowed and predicting no change gives 0.44. That supports a large change's direction, and not its size. The other quantities are unchecked. Measured with Al alone, in other stacks: +40 mV for each 10¹⁴/cm² (Suarez-Segovia et al., IEEE Electron Device Letters), and +0.12 V for 0.56 nm of its oxide (Zheng et al., IEEE Transactions on Electron Devices, 2022). Measured with Y alone, in other stacks: −0.14 V for 0.1 nm of its oxide, and −0.22 V for 0.7 nm (Zheng et al., IEEE Transactions on Electron Devices, 2022).", "limits": "There is no silicon channel, gate metal or fixed charge, and the layer was put at the interface by hand. The potentials have no explicit long-range electrostatics. PET-MAD's energies favour large dipoles more than r²SCAN's do, so it probably exaggerates differences between layers. The slab's free faces can set its gap. The melt's height is fixed by an assumed volume for each oxide, which the added thickness mostly repeats.", "note": "This is one small glass. Its step scatters from glass to glass by 0.6 to 1.2 V, depending on the layer, so only the mean of many is a prediction. A state's shares are as the DFT code divides it among the atoms, and another division would give other shares.", "zero_of_the_shifts": "The blank only adds HfO₂ to HfO₂, which should shift nothing, yet its vacuum step lies 0.26 ± 0.05 V from that of the stack with no layer, for an unknown cause. So the zero of these shifts is unsure by about that much, and those from the blank were mostly more negative than the measured ones. This layer's mean shift is negative from the blank and positive from the stack with no layer, so the calculation doesn't show which way it moves a threshold.", "threshold_shift_of_all_cells_V": {"mean": -0.074, "standard_error": 0.081, "cells": 128, "mean_from_the_stack_with_no_layer": 0.19}, "r2SCAN": {"vacuum_step_hafnia_less_silica_eV": -1.219, "slab_gap_eV": 4.237, "highest_filled_state_shares": {"O": 0.94, "Si": 0.0, "Hf": 0.02, "Al": 0.03, "Y": 0.01}, "lowest_empty_state_shares": {"O": 0.4, "Si": 0.0, "Hf": 0.6, "Al": 0.0, "Y": 0.0}, "threshold_shift_V": -0.458, "largest_force_left_eV_per_angstrom": 0.059, "dopants": {"Al": {"effective_coordination_number": 4.11, "oxygen_bond_angstrom": 1.805, "share_of_its_oxygens_on_Si": 0.17, "share_of_its_oxygens_on_Hf": 0.56}, "Y": {"effective_coordination_number": 4.53, "oxygen_bond_angstrom": 2.237, "share_of_its_oxygens_on_Si": 0.25, "share_of_its_oxygens_on_Hf": 0.62}}, "Si_O_Si_bridges": 45, "oxygens_on_one_Si": 6, "O_O_bonds": 0}, "structure_from_the_learned_potentials": {"cell_angstrom": [10.5, 10.5, 29.0], "elements": "O O O O Si O O Si Si Si O O Si O O O O Si Si O O O O O Si Si O Si O O O O O Si Si Si O Si Si Si Si O O O O O O Si O O O O O O O O O O Si Si Si O O Si O O Si O O O Si O O O Hf O O Hf O O O Hf O O Hf O Hf Hf O O O O Hf Hf Hf O O O Hf Hf O O O O O O O Hf Hf Hf Hf O O Hf Hf O O O O Hf O O Hf Hf O Hf O Hf O O O Hf O O O O O O Hf O O O O O O Al O O Y O O Al Al Y O Al O O O Al O O Al O", "tags": "01001011111001110110111010011010100000000111001001101010000100000110111021211212122221222112111221122222221111111222111112112112121212122222121111111111111111111111", "positions_angstrom": [[6.782, 2.084, 7.597], [9.553, 7.988, 10.851], [2.41, 1.189, 8.394], [6.141, 0.869, 5.358], [0.845, 5.867, 15.111], [6.708, 7.78, 6.626], [5.468, 7.48, 12.346], [10.372, 2.078, 10.896], [10.003, 4.876, 9.841], [6.528, 8.614, 11.859], [2.524, 3.608, 12.264], [4.824, 8.987, 5.478], [7.979, 6.825, 7.044], [4.892, 2.204, 12.106], [4.511, 6.165, 10.125], [0.64, 5.116, 11.035], [10.348, 5.186, 8.279], [2.359, 0.469, 9.832], [8.396, 7.303, 9.94], [9.706, 1.882, 8.0], [1.319, 1.395, 10.659], [9.053, 6.499, 13.072], [8.627, 5.692, 10.176], [5.014, 4.557, 7.794], [5.145, 0.858, 11.188], [10.426, 5.354, 6.664], [1.465, 5.712, 6.212], [1.017, 4.188, 12.338], [2.027, 9.411, 9.496], [2.702, 5.34, 8.49], [9.793, 3.295, 10.001], [10.083, 3.88, 6.107], [0.035, 2.828, 12.359], [9.359, 0.531, 8.834], [7.016, 2.098, 5.984], [4.957, 0.007, 6.086], [5.346, 5.989, 5.536], [6.513, 0.741, 8.454], [1.21, 9.049, 8.118], [5.143, 7.518, 6.146], [9.977, 2.309, 6.453], [6.998, 7.994, 10.407], [0.134, 8.766, 13.057], [0.733, 4.915, 13.757], [9.336, 6.486, 6.168], [7.905, 10.429, 8.473], [3.705, 0.41, 10.665], [2.366, 6.455, 7.363], [0.948, 1.643, 6.118], [5.832, 10.079, 11.893], [6.076, 1.226, 9.921], [7.331, 5.355, 7.233], [1.214, 7.45, 14.764], [8.602, 1.874, 5.644], [4.039, 3.618, 10.099], [1.222, 7.476, 7.908], [6.362, 3.542, 5.584], [3.753, 7.246, 7.009], [2.174, 0.802, 6.798], [4.358, 6.441, 11.758], [5.979, 4.816, 6.514], [10.334, 9.829, 8.393], [5.356, 10.391, 7.683], [4.13, 4.898, 9.111], [1.809, 9.721, 6.77], [2.907, 6.974, 12.272], [4.057, 3.564, 11.739], [3.577, 0.885, 5.978], [9.371, 0.875, 10.44], [4.73, 4.926, 12.348], [9.294, 7.964, 12.477], [8.545, 7.534, 8.364], [7.649, 5.555, 21.816], [9.44, 4.141, 19.671], [2.397, 6.674, 22.113], [2.43, 6.768, 20.005], [3.999, 4.017, 17.321], [9.399, 1.423, 22.114], [7.237, 9.875, 18.529], [7.647, 8.081, 21.624], [4.214, 1.63, 17.906], [4.147, 4.091, 23.213], [4.139, 2.834, 21.63], [5.898, 8.047, 23.576], [2.397, 1.426, 22.114], [5.703, 4.338, 19.271], [5.899, 6.673, 22.108], [4.146, 9.34, 23.211], [2.4, 5.24, 23.642], [9.66, 9.256, 19.192], [0.894, 10.452, 15.363], [0.644, 8.081, 21.626], [7.79, 8.156, 19.462], [2.607, 0.314, 18.254], [4.218, 2.942, 19.467], [5.9, 5.239, 23.636], [0.645, 2.832, 21.632], [8.912, 0.877, 16.359], [5.515, 10.198, 17.206], [5.898, 1.423, 22.112], [9.398, 2.796, 23.584], [2.395, 8.047, 23.582], [5.897, 10.487, 23.639], [2.398, 10.489, 23.64], [4.147, 0.308, 21.82], [7.647, 2.831, 21.628], [5.898, 1.893, 20.073], [9.498, 5.43, 18.057], [7.471, 3.264, 19.538], [0.59, 2.852, 19.404], [4.09, 7.903, 19.481], [9.043, 8.481, 15.499], [8.144, 7.179, 17.779], [0.647, 9.336, 23.211], [7.648, 9.336, 23.209], [9.398, 10.486, 23.641], [7.571, 2.058, 17.983], [2.089, 9.089, 19.004], [5.969, 7.266, 19.921], [8.96, 0.474, 18.297], [9.358, 6.783, 19.97], [7.648, 0.306, 21.822], [2.509, 5.397, 17.891], [5.826, 5.15, 17.231], [9.397, 8.044, 23.579], [0.628, 7.891, 19.544], [2.449, 1.544, 19.945], [7.649, 4.089, 23.209], [5.901, 1.197, 15.93], [9.397, 5.238, 23.638], [4.486, 9.737, 18.938], [0.648, 4.088, 23.215], [0.686, 1.199, 17.987], [5.897, 2.799, 23.58], [6.183, 8.702, 16.282], [0.648, 0.305, 21.821], [0.65, 5.553, 21.822], [2.396, 2.798, 23.586], [9.4, 6.672, 22.109], [4.139, 8.083, 21.626], [9.373, 1.612, 19.942], [4.147, 5.557, 21.821], [0.3, 3.783, 17.581], [2.342, 4.031, 19.392], [8.665, 3.069, 15.174], [2.039, 8.163, 13.226], [2.983, 1.87, 15.402], [6.868, 6.182, 15.705], [0.144, 2.104, 15.882], [6.011, 3.576, 15.975], [2.855, 9.583, 13.694], [2.686, 0.119, 15.064], [4.47, 2.486, 16.252], [8.238, 5.08, 14.466], [2.066, 5.293, 15.961], [0.042, 8.967, 14.901], [0.749, 6.564, 18.043], [3.483, 10.018, 16.553], [7.885, 8.784, 12.735], [7.622, 7.764, 16.153], [9.885, 5.681, 15.846], [4.188, 6.561, 17.904], [7.426, 2.194, 16.151], [7.68, 4.618, 17.853]]}, "structure_after_r2SCAN": {"cell_angstrom": [10.5, 10.5, 29.0], "elements": "O O O O Si O O Si Si Si O O Si O O O O Si Si O O O O O Si Si O Si O O O O O Si Si Si O Si Si Si Si O O O O O O Si O O O O O O O O O O Si Si Si O O Si O O Si O O O Si O O O Hf O O Hf O O O Hf O O Hf O Hf Hf O O O O Hf Hf Hf O O O Hf Hf O O O O O O O Hf Hf Hf Hf O O Hf Hf O O O O Hf O O Hf Hf O Hf O Hf O O O Hf O O O O O O Hf O O O O O O Al O O Y O O Al Al Y O Al O O O Al O O Al O", "tags": "01001011111001110110111010011010100000000111001001101010000100000110111021211212122221222112111221122222221111111222111112112112121212122222121111111111111111111111", "positions_angstrom": [[6.782, 2.084, 7.597], [9.625, 7.95, 10.826], [2.41, 1.189, 8.394], [6.141, 0.869, 5.358], [1.161, 5.714, 15.053], [6.708, 7.78, 6.626], [5.551, 7.404, 12.344], [10.395, 2.056, 10.873], [10.029, 4.852, 9.831], [6.614, 8.549, 11.887], [2.603, 3.498, 12.225], [4.824, 8.987, 5.478], [7.979, 6.825, 7.044], [4.964, 2.141, 12.09], [4.614, 6.13, 10.09], [0.725, 5.061, 10.966], [10.348, 5.186, 8.279], [2.391, 0.447, 9.827], [8.444, 7.282, 9.938], [9.706, 1.882, 8.0], [1.339, 1.361, 10.651], [9.207, 6.384, 13.006], [8.66, 5.669, 10.176], [5.014, 4.557, 7.794], [5.189, 0.779, 11.197], [10.426, 5.354, 6.664], [1.465, 5.712, 6.212], [1.125, 4.13, 12.256], [2.05, 9.396, 9.481], [2.702, 5.34, 8.49], [9.79, 3.274, 9.996], [10.083, 3.88, 6.107], [0.084, 2.818, 12.323], [9.359, 0.531, 8.834], [7.016, 2.098, 5.984], [4.957, 0.007, 6.086], [5.346, 5.989, 5.536], [6.513, 0.741, 8.454], [1.21, 9.049, 8.118], [5.143, 7.518, 6.146], [9.977, 2.309, 6.453], [7.058, 7.975, 10.416], [0.302, 8.614, 13.014], [0.874, 4.85, 13.67], [9.336, 6.486, 6.168], [7.905, 10.429, 8.473], [3.742, 0.372, 10.652], [2.366, 6.455, 7.363], [0.948, 1.643, 6.118], [5.909, 10.017, 11.903], [6.1, 1.189, 9.931], [7.331, 5.355, 7.233], [1.476, 7.302, 14.702], [8.602, 1.874, 5.644], [4.05, 3.591, 10.066], [1.222, 7.476, 7.908], [6.362, 3.542, 5.584], [3.753, 7.246, 7.009], [2.174, 0.802, 6.798], [4.474, 6.353, 11.726], [5.979, 4.816, 6.514], [10.334, 9.829, 8.393], [5.356, 10.391, 7.683], [4.13, 4.898, 9.111], [1.809, 9.721, 6.77], [2.982, 6.798, 12.168], [4.135, 3.493, 11.7], [3.577, 0.885, 5.978], [9.38, 0.862, 10.441], [4.831, 4.837, 12.298], [9.415, 7.866, 12.46], [8.545, 7.534, 8.364], [8.11, 5.175, 21.644], [9.893, 3.757, 19.517], [2.858, 6.294, 21.94], [2.88, 6.405, 19.835], [4.395, 3.669, 17.106], [9.86, 1.042, 21.942], [7.679, 9.517, 18.331], [8.108, 7.701, 21.452], [4.668, 1.275, 17.725], [4.608, 3.71, 23.04], [4.6, 2.454, 21.457], [6.359, 7.666, 23.403], [2.858, 1.045, 21.942], [6.115, 3.954, 19.099], [6.36, 6.292, 21.935], [4.608, 8.959, 23.038], [2.861, 4.86, 23.47], [10.097, 8.892, 19.011], [1.295, 10.211, 15.254], [1.106, 7.7, 21.454], [8.226, 7.814, 19.3], [3.045, -0.049, 18.065], [4.655, 2.556, 19.311], [6.362, 4.858, 23.464], [1.107, 2.451, 21.459], [9.371, 0.55, 16.181], [5.954, 9.843, 17.034], [6.36, 1.043, 21.94], [9.86, 2.415, 23.412], [2.856, 7.667, 23.41], [6.359, 10.107, 23.467], [2.86, 10.109, 23.468], [4.608, -0.072, 21.648], [8.108, 2.451, 21.456], [6.352, 1.518, 19.902], [9.908, 5.105, 17.95], [7.909, 2.895, 19.373], [1.044, 2.494, 19.245], [4.538, 7.528, 19.301], [9.348, 8.264, 15.476], [8.512, 6.805, 17.647], [1.109, 8.956, 23.039], [8.11, 8.955, 23.037], [9.86, 10.105, 23.468], [8.032, 1.699, 17.821], [2.531, 8.73, 18.816], [6.414, 6.9, 19.75], [9.41, 0.111, 18.114], [9.802, 6.423, 19.798], [8.11, -0.074, 21.65], [2.917, 5.018, 17.713], [6.243, 4.792, 17.086], [9.858, 7.664, 23.406], [1.08, 7.547, 19.38], [2.916, 1.158, 19.774], [8.111, 3.709, 23.037], [6.367, 0.829, 15.749], [9.858, 4.858, 23.466], [4.912, 9.369, 18.747], [1.11, 3.707, 23.043], [1.134, 0.876, 17.826], [6.358, 2.418, 23.408], [6.508, 8.278, 16.164], [1.11, -0.076, 21.649], [1.111, 5.173, 21.65], [2.858, 2.418, 23.414], [9.861, 6.292, 21.937], [4.6, 7.703, 21.454], [9.828, 1.222, 19.777], [4.608, 5.177, 21.649], [0.806, 3.492, 17.436], [2.797, 3.661, 19.244], [9.12, 2.773, 15.076], [2.186, 8.016, 13.113], [3.424, 1.568, 15.234], [7.281, 5.806, 15.558], [0.586, 1.846, 15.75], [6.464, 3.203, 15.857], [3.122, 9.385, 13.468], [3.078, -0.154, 14.892], [4.921, 2.138, 16.08], [8.683, 4.755, 14.324], [2.436, 5.086, 15.767], [0.312, 8.801, 14.858], [1.18, 6.225, 17.898], [3.894, 9.694, 16.348], [7.992, 8.675, 12.749], [7.979, 7.395, 16.033], [10.224, 5.459, 15.798], [4.612, 6.18, 17.743], [7.883, 1.841, 15.997], [8.105, 4.266, 17.739]]}, "run_times": ["melt and quench of 2 cells with the learned potential PET-MAD, 64 runs (164 atoms): 2,008 to 5,995 s each on 4 vCPUs (AMD EPYC, Intel Xeon).", "r²SCAN relaxation, 128 runs (164 atoms): 88 to 833 s each on 16 vCPUs (AMD EPYC, Intel Xeon).", "HSE06 single point, 4 runs (164 atoms): 411 to 614 s each on 16 vCPUs (AMD EPYC)."]}